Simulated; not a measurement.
{"series": "Responses to fields and strains: Al0.75Sc0.25N with 3 X on cation sites and 1 anion vacancy, in a cell of 48 formula units, stress-free", "what_changes": "the element X", "about": "These values are gathered from the members' own records, and the series may have further members that aren't given here. A pair of members is compared in the methods that have both. The methods disagree on it if two put it in opposite orders, each by more than any stated margin, and it's otherwise too close to tell if one is within that margin. Signs are counted likewise. A percentage is null where the mean size is within the margin. Agreement between methods doesn't show that they're right.", "quantities": [{"quantity": "the wurtzite phase's static permittivity along c", "methods_and_checks": ["DFT, for one domain at 0 K, from structures that the learned potential PET-MAD proposed. Each functional has its own relaxations. Against measurements, the static permittivity of stress-free cells in r²SCAN+rVV10 had errors of −35 to +15% (9 values) in AlN and its alloys."], "members": [{"member": "Mg", "r²SCAN+rVV10": 12.82, "r²SCAN": 12.79, "PBEsol": 13.81, "LDA": 13.59, "HSE06": 12.6}, {"member": "Ca", "r²SCAN+rVV10": 14.23, "r²SCAN": 14.75, "PBEsol": 15.28, "LDA": 14.81, "HSE06": 14.38}, {"member": "Zn", "r²SCAN+rVV10": 11.7, "r²SCAN": 11.71, "PBEsol": 12.52, "LDA": 12.29, "HSE06": 11.5}, {"member": "Be", "r²SCAN+rVV10": 11.77, "r²SCAN": 11.77, "PBEsol": 12.57, "LDA": 12.35, "HSE06": 11.61}], "agreement": {"margin": 0.05, "all methods": {"on_each_member's_sign": {"agree": 4, "disagree": 0}, "on_each_pair's_order": {"agree": 5, "disagree": 0, "too_close_to_tell": 1}}, "r²SCAN against r²SCAN+rVV10": {"on_each_member's_sign": {"agree": 4, "disagree": 0}, "on_each_pair's_order": {"agree": 6, "disagree": 0}, "mean_difference": 0.125, "mean_absolute_difference_as_percent_of_the_mean_size": 1.1, "mean_absolute_difference_in_changes_between_members_as_percent_of_their_mean_size": 19.2}, "PBEsol against r²SCAN+rVV10": {"on_each_member's_sign": {"agree": 4, "disagree": 0}, "on_each_pair's_order": {"agree": 5, "disagree": 0, "too_close_to_tell": 1}, "mean_difference": 0.915, "mean_absolute_difference_as_percent_of_the_mean_size": 7.2, "mean_absolute_difference_in_changes_between_members_as_percent_of_their_mean_size": 10.6}, "LDA against r²SCAN+rVV10": {"on_each_member's_sign": {"agree": 4, "disagree": 0}, "on_each_pair's_order": {"agree": 6, "disagree": 0}, "mean_difference": 0.63, "mean_absolute_difference_as_percent_of_the_mean_size": 5.0, "mean_absolute_difference_in_changes_between_members_as_percent_of_their_mean_size": 6.7}, "HSE06 against r²SCAN+rVV10": {"on_each_member's_sign": {"agree": 4, "disagree": 0}, "on_each_pair's_order": {"agree": 6, "disagree": 0}, "mean_difference": -0.107, "mean_absolute_difference_as_percent_of_the_mean_size": 1.4, "mean_absolute_difference_in_changes_between_members_as_percent_of_their_mean_size": 13.3}}}, {"quantity": "the wurtzite phase's e33, in C/m²", "methods_and_checks": ["DFT, for one domain at 0 K, from structures that the learned potential PET-MAD proposed. Each functional has its own relaxations. Against measurements, the constants e of stress-free cells in r²SCAN+rVV10 had errors of −13 to +24% (14 values) in AlN and its alloys."], "members": [{"member": "Mg", "r²SCAN+rVV10": 2.42, "r²SCAN": 2.35, "PBEsol": 2.56, "LDA": 2.69, "HSE06": 2.42}, {"member": "Ca", "r²SCAN+rVV10": 2.57, "r²SCAN": 2.76, "PBEsol": 2.67, "LDA": 2.69, "HSE06": 2.75}, {"member": "Zn", "r²SCAN+rVV10": 2.03, "r²SCAN": 1.96, "PBEsol": 2.13, "LDA": 2.24, "HSE06": 2.03}, {"member": "Be", "r²SCAN+rVV10": 2.1, "r²SCAN": 2.02, "PBEsol": 2.19, "LDA": 2.3, "HSE06": 2.11}], "agreement": {"margin": 0.015, "all methods": {"on_each_member's_sign": {"agree": 4, "disagree": 0}, "on_each_pair's_order": {"agree": 5, "disagree": 0, "too_close_to_tell": 1}}, "r²SCAN against r²SCAN+rVV10": {"on_each_member's_sign": {"agree": 4, "disagree": 0}, "on_each_pair's_order": {"agree": 6, "disagree": 0}, "mean_difference": -0.0075, "mean_absolute_difference_as_percent_of_the_mean_size": 4.5, "mean_absolute_difference_in_changes_between_members_as_percent_of_their_mean_size": 41.8}, "PBEsol against r²SCAN+rVV10": {"on_each_member's_sign": {"agree": 4, "disagree": 0}, "on_each_pair's_order": {"agree": 6, "disagree": 0}, "mean_difference": 0.108, "mean_absolute_difference_as_percent_of_the_mean_size": 4.7, "mean_absolute_difference_in_changes_between_members_as_percent_of_their_mean_size": 7.7}, "LDA against r²SCAN+rVV10": {"on_each_member's_sign": {"agree": 4, "disagree": 0}, "on_each_pair's_order": {"agree": 5, "disagree": 0, "too_close_to_tell": 1}, "mean_difference": 0.2, "mean_absolute_difference_as_percent_of_the_mean_size": 8.8, "mean_absolute_difference_in_changes_between_members_as_percent_of_their_mean_size": 23.7}, "HSE06 against r²SCAN+rVV10": {"on_each_member's_sign": {"agree": 4, "disagree": 0}, "on_each_pair's_order": {"agree": 6, "disagree": 0}, "mean_difference": 0.0475, "mean_absolute_difference_as_percent_of_the_mean_size": 2.1, "mean_absolute_difference_in_changes_between_members_as_percent_of_their_mean_size": 28.4}}}, {"quantity": "the wurtzite phase's d33 with its plane clamped, in pm/V", "methods_and_checks": ["DFT, for one domain at 0 K, from structures that the learned potential PET-MAD proposed. Each functional has its own relaxations. Against measurements, the constants d of stress-free cells in r²SCAN+rVV10 had errors of −22 to +28% (9 values) in AlN and its alloys."], "members": [{"member": "Mg", "r²SCAN+rVV10": 11.06, "r²SCAN": 10.6, "PBEsol": 13.15, "LDA": 13.45, "HSE06": 11.14}, {"member": "Ca", "r²SCAN+rVV10": 12.36, "r²SCAN": 14.47, "PBEsol": 14.12, "LDA": 13.36, "HSE06": 14.17}, {"member": "Zn", "r²SCAN+rVV10": 8.51, "r²SCAN": 8.12, "PBEsol": 9.84, "LDA": 10.04, "HSE06": 8.51}, {"member": "Be", "r²SCAN+rVV10": 8.65, "r²SCAN": 8.29, "PBEsol": 9.97, "LDA": 10.16, "HSE06": 8.76}], "agreement": {"margin": 0.05, "all methods": {"on_each_member's_sign": {"agree": 4, "disagree": 0}, "on_each_pair's_order": {"agree": 5, "disagree": 1}}, "r²SCAN against r²SCAN+rVV10": {"on_each_member's_sign": {"agree": 4, "disagree": 0}, "on_each_pair's_order": {"agree": 6, "disagree": 0}, "mean_difference": 0.225, "mean_absolute_difference_as_percent_of_the_mean_size": 8.2, "mean_absolute_difference_in_changes_between_members_as_percent_of_their_mean_size": 55.4}, "PBEsol against r²SCAN+rVV10": {"on_each_member's_sign": {"agree": 4, "disagree": 0}, "on_each_pair's_order": {"agree": 6, "disagree": 0}, "mean_difference": 1.62, "mean_absolute_difference_as_percent_of_the_mean_size": 16.0, "mean_absolute_difference_in_changes_between_members_as_percent_of_their_mean_size": 19.6}, "LDA against r²SCAN+rVV10": {"on_each_member's_sign": {"agree": 4, "disagree": 0}, "on_each_pair's_order": {"agree": 5, "disagree": 1}, "mean_difference": 1.61, "mean_absolute_difference_as_percent_of_the_mean_size": 15.8, "mean_absolute_difference_in_changes_between_members_as_percent_of_their_mean_size": 30.0}, "HSE06 against r²SCAN+rVV10": {"on_each_member's_sign": {"agree": 4, "disagree": 0}, "on_each_pair's_order": {"agree": 6, "disagree": 0}, "mean_difference": 0.5, "mean_absolute_difference_as_percent_of_the_mean_size": 4.9, "mean_absolute_difference_in_changes_between_members_as_percent_of_their_mean_size": 39.1}}}, {"quantity": "the wurtzite phase's thickness coupling kt², in %", "methods_and_checks": ["DFT, for one domain at 0 K, from structures that the learned potential PET-MAD proposed. Each functional has its own relaxations. Against measurements, the coupling of stress-free cells in r²SCAN+rVV10 had errors of −4 to +94% (7 values) in AlN and its alloys."], "members": [{"member": "Mg", "r²SCAN+rVV10": 19.1, "r²SCAN": 18.0, "PBEsol": 21.6, "LDA": 23.1, "HSE06": 19.5}, {"member": "Ca", "r²SCAN+rVV10": 20.2, "r²SCAN": 23.5, "PBEsol": 21.8, "LDA": 21.5, "HSE06": 23.4}, {"member": "Zn", "r²SCAN+rVV10": 14.3, "r²SCAN": 13.3, "PBEsol": 15.9, "LDA": 17.1, "HSE06": 14.5}, {"member": "Be", "r²SCAN+rVV10": 14.8, "r²SCAN": 13.9, "PBEsol": 16.4, "LDA": 17.6, "HSE06": 15.2}], "agreement": {"margin": 0.15, "all methods": {"on_each_member's_sign": {"agree": 4, "disagree": 0}, "on_each_pair's_order": {"agree": 5, "disagree": 1}}, "r²SCAN against r²SCAN+rVV10": {"on_each_member's_sign": {"agree": 4, "disagree": 0}, "on_each_pair's_order": {"agree": 6, "disagree": 0}, "mean_difference": 0.075, "mean_absolute_difference_as_percent_of_the_mean_size": 9.2, "mean_absolute_difference_in_changes_between_members_as_percent_of_their_mean_size": 60.5}, "PBEsol against r²SCAN+rVV10": {"on_each_member's_sign": {"agree": 4, "disagree": 0}, "on_each_pair's_order": {"agree": 6, "disagree": 0}, "mean_difference": 1.82, "mean_absolute_difference_as_percent_of_the_mean_size": 10.7, "mean_absolute_difference_in_changes_between_members_as_percent_of_their_mean_size": 12.3}, "LDA against r²SCAN+rVV10": {"on_each_member's_sign": {"agree": 4, "disagree": 0}, "on_each_pair's_order": {"agree": 5, "disagree": 1}, "mean_difference": 2.73, "mean_absolute_difference_as_percent_of_the_mean_size": 15.9, "mean_absolute_difference_in_changes_between_members_as_percent_of_their_mean_size": 36.8}, "HSE06 against r²SCAN+rVV10": {"on_each_member's_sign": {"agree": 4, "disagree": 0}, "on_each_pair's_order": {"agree": 6, "disagree": 0}, "mean_difference": 1.05, "mean_absolute_difference_as_percent_of_the_mean_size": 6.1, "mean_absolute_difference_in_changes_between_members_as_percent_of_their_mean_size": 40.9}}}, {"quantity": "the wurtzite phase's C33, in GPa", "methods_and_checks": ["DFT, for one domain at 0 K, from structures that the learned potential PET-MAD proposed. Each functional has its own relaxations. Against measurements, the stiffness of stress-free cells in r²SCAN+rVV10 had errors of −16 to +14% (19 values) in AlN and its alloys."], "members": [{"member": "Mg", "r²SCAN+rVV10": 219.0, "r²SCAN": 221.0, "PBEsol": 195.0, "LDA": 200.0, "HSE06": 218.0}, {"member": "Ca", "r²SCAN+rVV10": 208.0, "r²SCAN": 191.0, "PBEsol": 189.0, "LDA": 201.0, "HSE06": 194.0}, {"member": "Zn", "r²SCAN+rVV10": 239.0, "r²SCAN": 241.0, "PBEsol": 216.0, "LDA": 223.0, "HSE06": 238.0}, {"member": "Be", "r²SCAN+rVV10": 242.0, "r²SCAN": 244.0, "PBEsol": 220.0, "LDA": 226.0, "HSE06": 241.0}], "agreement": {"margin": 1.5, "all methods": {"on_each_member's_sign": {"agree": 4, "disagree": 0}, "on_each_pair's_order": {"agree": 5, "disagree": 0, "too_close_to_tell": 1}}, "r²SCAN against r²SCAN+rVV10": {"on_each_member's_sign": {"agree": 4, "disagree": 0}, "on_each_pair's_order": {"agree": 6, "disagree": 0}, "mean_difference": -2.75, "mean_absolute_difference_as_percent_of_the_mean_size": 2.5, "mean_absolute_difference_in_changes_between_members_as_percent_of_their_mean_size": 46.7}, "PBEsol against r²SCAN+rVV10": {"on_each_member's_sign": {"agree": 4, "disagree": 0}, "on_each_pair's_order": {"agree": 6, "disagree": 0}, "mean_difference": -22.0, "mean_absolute_difference_as_percent_of_the_mean_size": 9.7, "mean_absolute_difference_in_changes_between_members_as_percent_of_their_mean_size": 13.1}, "LDA against r²SCAN+rVV10": {"on_each_member's_sign": {"agree": 4, "disagree": 0}, "on_each_pair's_order": {"agree": 5, "disagree": 0, "too_close_to_tell": 1}, "mean_difference": -14.5, "mean_absolute_difference_as_percent_of_the_mean_size": 6.4, "mean_absolute_difference_in_changes_between_members_as_percent_of_their_mean_size": 29.5}, "HSE06 against r²SCAN+rVV10": {"on_each_member's_sign": {"agree": 4, "disagree": 0}, "on_each_pair's_order": {"agree": 6, "disagree": 0}, "mean_difference": -4.25, "mean_absolute_difference_as_percent_of_the_mean_size": 1.9, "mean_absolute_difference_in_changes_between_members_as_percent_of_their_mean_size": 32.0}}}]}